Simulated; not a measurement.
{"formula": "Cs2Pb2NpS6", "space_group": "C2/m", "property": "altermagnetism and spin splitting", "method": {"name": "r²SCAN+rVV10", "program": "dft", "known_error": "Its classing of a given order agreed with a second analysis for all 137 antiferromagnets in our tests, so it is as sure as the calculated order and structure."}, "notes": ["These values belong to the calculated collinear order, which may well not be the real one, and another order would have others.", "In the calculated order, spins are opposed in half of the Np–Np pairs at 7.15 Å and in all at 7.24 Å. The real crystal's pattern can be another.", "The values leave out spin–orbit coupling.", "The remaining notes are on the crystal's structure and ground state.", "A partly filled 5f shell has several states in r²SCAN, and a calculation can end in one that is up to 0.1 eV per atom above the lowest, with another gap and another ranking of the magnetic orders.", "The moments on neptunium are the spins alone, without the orbital moment, which opposes the spin and is usually as large or larger. The real moments on neptunium, and their order, may be quite different, or they may vanish.", "r²SCAN puts the filled 5f levels of neptunium too high and the empty ones too low, so the real gap may be much wider than r²SCAN's.", "With spin–orbit coupling a gap in r²SCAN+rVV10 is usually too narrow, so it needn't be nearer the real one than the gap without.", "r²SCAN+rVV10 can choose the wrong magnetic order, or give one to a crystal that really has none."], "structure": {"cell": {"a": 7.241, "b": 12.339, "c": 8.391, "beta": 108.02}, "sites": [["Cs", "4g", 0, 0.1794, 0], ["Pb", "4h", 0, 0.3326, 0.5], ["Np", "2c", 0, 0, 0.5], ["S", "4i", 0.2237, 0, 0.3173], ["S", "8j", 0.2135, 0.1476, 0.6831]], "relaxed_in": "r²SCAN+rVV10", "starting_structure": "a calculated one from the Alexandria database"}, "values": {"is_altermagnet": false, "largest_spin_moment_within_a_sphere_μB": 1.74}, "ground_state": {"method": "r²SCAN+rVV10", "program": "dft", "energy_above_hull_meV_per_atom": 62, "magnetic_order": "antiferromagnetic"}, "notes_on_the_results": {"notes": ["It isn't an altermagnet, since a translation takes one spin's atoms to the other's, which makes the two spins' bands the same at every k-point. None of the orders that were searched is one."]}}